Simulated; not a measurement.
{"formula": "CoNi5Rh2", "space_group": "Pbam", "property": "magnetic ground state among collinear orders", "method": {"name": "r²SCAN", "program": "dft", "known_error": "On metals of V to Ni other than oxides and halides in our tests, it told rightly whether a magnet has a net moment or is an antiferromagnet in 82 of 96, made strong magnets' net moments 14% too large on average, and gave moments to 13 of 22 that have no magnetic order. Its competing phases and elements may have used any of our builds. Put on one zero, their energies agreed within 0.13 meV per atom in nine of ten, but about one magnetic run in fifty ended in another state."}, "notes": ["The moments are spins alone, and a site's is that within a sphere whose radius is about 0.4 of its atom's shortest bond.", "A label such as Ni1 counts that element's sites, in the structure's order.", "Moments that are too large can reverse the polarisation's sign, as they do in iron.", "r²SCAN puts the magnetic metals Cr, Fe and Co too low in energy beside many of their compounds, so one that has been made can seem unstable, most of all where that element is among its competing phases.", "In our tests r²SCAN made most magnetic metals' net moments too large, a few by over half. A weak moment can be several times too large, and even a large one may not be real."], "caution": "Some of these results are doubtful; see the notes after them.", "values": {"magnetic_order": "ferromagnetic", "kind_of_order_is_decided_in_this_method": true, "net_moment_μB_per_formula_unit": 8.07, "magnetisation_T": 1.02, "site_moments_μB": {"Co": 2.18, "Ni1": 0.92, "Ni2": 0.94, "Ni3": 0.93, "Rh": 0.89}, "spin_polarisation_at_fermi_level_percent": -68, "list_of_orders": [{"order": "parallel spins", "energy_meV_per_magnetic_atom": 0}, {"order": "spins opposed in none of the Co–Rh pairs at 2.51 Å, none of the Ni2–Ni3 pairs at 2.51 Å, none of the Co–Ni2 pairs at 2.53 Å, half of the Ni2–Rh pairs at 2.54 Å, none of the Co–Co pairs at 3.57 Å and 2/5 of the Ni3–Ni3 pairs at 3.57 Å (0.7 μB on Ni and 0.6 μB on Rh)", "energy_meV_per_magnetic_atom": 85}, {"order": "spins opposed in half of the Ni2–Ni3 pairs at 2.51 Å, none of the Co–Ni2 pairs at 2.53 Å, all of the Co–Co pairs at 3.57 Å and all of the Ni3–Ni3 pairs at 3.57 Å (0.6 μB on Ni and no moment on Rh)", "energy_meV_per_magnetic_atom": 115}, {"order": "Co opposed to Ni (spins opposed in all of the Co–Rh pairs at 2.51 Å, none of the Ni2–Ni3 pairs at 2.51 Å, all of the Co–Ni2 pairs at 2.53 Å, none of the Ni2–Rh pairs at 2.54 Å, none of the Co–Co pairs at 3.57 Å and none of the Ni3–Ni3 pairs at 3.57 Å) (0.4 μB on Rh)", "energy_meV_per_magnetic_atom": 127}]}, "structure": {"cell": {"a": 5.091, "b": 10.187, "c": 3.573}, "sites": [["Co", "2a", 0, 0, 0], ["Ni", "2c", 0, 0.5, 0], ["Ni", "4g", 0.0109, 0.2484, 0], ["Ni", "4h", 0.2421, 0.6265, 0.5], ["Rh", "4h", 0.2421, 0.8765, 0.5]], "relaxed_in": "r²SCAN", "starting_structure": "a calculated one from the Alexandria database"}, "ground_state": {"method": "r²SCAN", "program": "dft", "energy_above_hull_meV_per_atom": 7}, "notes_on_the_results": {"notes": ["By their coarse meshes of k-points, the list's energies can be several meV off.", "The polarisation is averaged over about 0.1 eV, and is negative since it favours the minority spin.", "This is the lowest state found from 46 collinear starts. The list's distances and energies, per Co or Ni atom, are from rougher runs with fewer k-points, on the structure relaxed from parallel spins. With the two compared states relaxed and with the full k-points, the best other state lies 82 meV per Co or Ni atom higher. The list leaves out further states, from +120 up.", "The ground state leaves out spin–orbit coupling, which is strong on Rh, and can change or remove the moments, and with them the order and any gap."]}}